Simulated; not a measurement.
{"formula": "MgZn4O5", "space_group": "P3m1", "property": "point defect", "of": {"defect": "Cl on O's site", "site": ["O", "1b", "1/3", "2/3", 0.8227]}, "method": {"name": "r²SCAN supercell at one k-point, searched from several starting structures in PBEsol, relaxed in VASP, given its energies by single points in our DFT code, corrected for its size, and set against HSE06's band edges", "program": "VASP 6.6.1 for the supercells' structures, with our DFT code for their energies, our DFT code for the band edges and the permittivity, and pydefect 0.10.1 for the correction", "known_error": "Twenty donors' levels were 0.15 eV from measured ones on average, but the seven deeper than 0.1 eV were 0.4 off and the worst 1.4; formation energies were 0.5 eV off for Schottky and Frenkel pairs, nearly all in halides, and a like calculation of neutral oxygen vacancies was 0.8 eV off. All those tests but the oxygen vacancies' had VASP's energies for the supercells, and not our DFT code's. The cells weren't relaxed again in our DFT code, which would usually change the energies only slightly."}, "notes": ["The remaining notes are on the crystal's structure and ground state.", "The gap of an oxide of Zn, Cd, In or tetravalent Sn in r²SCAN is often half the real one."], "caution": "Some of these results are doubtful; see the notes after them.", "structure": {"cell": {"a": 3.245, "c": 25.895}, "sites": [["Mg", "1a", 0, 0, 0], ["Mg", "1a", 0, 0, 0.1993], ["Zn", "1a", 0, 0, 0.3981], ["Zn", "1a", 0, 0, 0.5985], ["Zn", "1a", 0, 0, 0.799], ["Zn", "1b", "1/3", "2/3", 0.0984], ["Zn", "1b", "1/3", "2/3", 0.2978], ["Zn", "1b", "1/3", "2/3", 0.4983], ["Zn", "1b", "1/3", "2/3", 0.6988], ["Zn", "1b", "1/3", "2/3", 0.8992], ["O", "1a", 0, 0, 0.1229], ["O", "1a", 0, 0, 0.3215], ["O", "1a", 0, 0, 0.522], ["O", "1a", 0, 0, 0.7224], ["O", "1a", 0, 0, 0.9235], ["O", "1b", "1/3", "2/3", 0.0221], ["O", "1b", "1/3", "2/3", 0.2214], ["O", "1b", "1/3", "2/3", 0.4218], ["O", "1b", "1/3", "2/3", 0.6222], ["O", "1b", "1/3", "2/3", 0.8227]], "relaxed_in": "r²SCAN", "starting_structure": "a calculated one from the Materials Project"}, "values": {"host_band_gap_eV": 2.73, "stable_charges": [1, 0], "further_charges_may_be_stable": true, "transition_levels": [{"charges": "+1/0", "above_valence_band_eV": 2.67, "below_conduction_band_eV": 0.05, "kind": "shallow donor"}], "formation_energy_with_fermi_level_at_valence_band_top_eV": {"+1": -1.76, "0": 0.91}, "formation_energy_with_fermi_level_in_mid_gap_eV": -0.39, "growth_for_these_energies": {"favours_the_defect": "most", "chemical_potentials_from_elements_at_0_K_eV": {"Cl": -2.07, "O": -3.27}, "in_equilibrium_with": ["the phases into which the crystal would decompose, in its place", "elemental Zn", "solid ZnO from the Materials Project", "solid ZnCl₂ from the Materials Project"]}}, "ground_state": {"method": "r²SCAN", "program": "our DFT code", "energy_above_hull_meV_per_atom": 22, "magnetic_order": "none"}, "notes_on_the_results": {"notes": ["Charges from +1 to −1 were calculated, in a supercell of 180 atoms whose images lie 9.7 Å apart. There, at one mean-value k-point, away from Γ, VASP relaxed ten defect structures with PBEsol, and then, with r²SCAN, the best at each charge that the defect held. A relaxation stops, often at its first step in the second functional, once it is predicted to gain under 4 meV more in the first or 8 meV in the second, and that gain is counted. One that runs out of steps may have up to 50 meV left. The size correction (after Kumagai and Oba) uses a static permittivity of 8.1 to 8.7 by axis. Of three sites it is on the one that is lowest at a charge of +1, by 0.05 and 0.99 eV in PBEsol. Its other charges were started only there, and on another site its levels may differ. Of the ten sites that O has, only three were calculated.", "Aligned by the mean electrostatic potential, HSE06's valence-band top lies 0.92 eV below r²SCAN's, and its conduction-band bottom 0.35 eV above r²SCAN's, whose gap is 1.45 eV with the supercell's settings. Unless it is said below, a deep level stays put while those edges move, so its depth changes by that edge's shift.", "The formation energies and levels are from single points in our DFT code with r²SCAN, at the same k-point, on the structures that VASP relaxed: the perfect cell's and the defect's at a charge of +1. The elements' energies are our DFT code's too, as the chemical potentials are. The structures, the spins, the orbitals that decide which states count and the band masses are VASP's. So are r²SCAN's own gap and band edges above.", "The level (+1/0) is shallow: no deeper state of its electron was found by a search that began in PBEsol, and a hydrogen-like model with a calculated band mass of 0.27 free-electron masses binds it by roughly 0.054 eV.", "At a charge of +1, it has 4 Zn at 2.36 to 2.41 Å, where O had 4 Zn at 1.97 Å.", "These energies put the crystal 22 meV per atom above its competing phases of other formulas, which is within the functional's error, so it is taken as level with them, which narrows the chemical potentials' range or fixes them.", "At a charge of −1 the extra electrons spread widely from each of the search's usual starting structures that settled in PBEsol, whose conduction band lies too low. So three distorted starting structures were relaxed again at a k-point where that band lies 0.95 eV higher. None gave a settled structure with those electrons localised in the gap. A DX centre isn't ruled out.", "Cl₂ and O₂ are taken as no richer than at 1000 K and 1 bar, and all else is at 0 K. With the Fermi level less than 1.76 eV above the valence-band top its energy is below zero, so it would form until it had pushed the Fermi level back. The supercell's shape and volume were held, and the strain around this Cl reaches its images, so the formation energies may be too high or too low.", "Only the nearest neighbours are listed, so longer bonds may be left out. HSE06 often makes so wide a gap too narrow, by a few tenths of an eV or, in the widest, by over 2 eV, so levels may lie further from one edge or both than is given, and one just inside the true gap may be missed. The edges' error also passes into the formation energies of charged states, and of those with a shallow or localised carrier."]}, "run_times": {"this_property": ["Our DFT code, r²SCAN single point (20 atoms, 49 k-points): 9 s on 4 vCPUs (AMD EPYC).", "Our DFT code, HSE06 single point (20 atoms, 144 k-points): 2.2 min on 16 vCPUs (AMD EPYC).", "Our DFT code, r²SCAN single point with band energies (20 atoms, 144 k-points, bands at 4 k-points): 19 s on 4 vCPUs (AMD EPYC).", "Our DFT code, r²SCAN DFPT Γ-point phonons, permittivity and Born charges with their ground state (20 atoms, 144 k-points, further k-points of its own for the field's response): 92 s on 16 vCPUs (AMD EPYC).", "pydefect, finite-size charge corrections, 9 runs: 2 to 3 s each on 4 vCPUs (Intel Xeon), summing to 25 s.", "Our DFT code, r²SCAN single point, 2 runs (180 atoms, 1 k-point): 4.0 min (charged cell) and 5.2 min on 4 vCPUs (Intel Xeon).", "Its runs, timed or not, include those on the perfect crystal, and any on an element, but not those behind its hull of competing phases."]}}